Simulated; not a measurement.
{"material": "amorphous SiO₂/largely crystalline HfO₂ with an oxide layer of Ga", "family": "dipole layers between amorphous silica and largely crystalline hafnia", "design": {"dopant": "Ga", "codopant": null, "share": 50}, "added_cations_1e14_per_cm2": {"Ga": 7.26}, "method": "Learned potentials made this structure. NEP89 quenched the two films, and PET-MAD relaxed them, and then, with every mass set to 25 u, melted the middle of the stack at 5000 K, held it at 3200 K for 4.5 ps, cooled it to 1400 K in 9 ps and then to 100 K, and relaxed it. r²SCAN at 500 eV (PAW, Γ point, dipole correction) then relaxed it for up to 12 steps, towards 0.12 eV/Å. Atoms tagged 0 stayed where the potentials put them, and those tagged 2 moved as one body. The undoped stacks' and crystalline oxides' values were calculated beforehand in the DFT code, with the same PAW files. A threshold shift is the vacuum step of a blank, which is the same stack with a layer of HfO₂, less this stack's.", "check_against_measurements": "This method missed its check: for six elements, differences between mean shifts were 0.32 V off, where 0.25 was allowed and predicting no change gives 0.44. That supports a large change's direction, and not its size. The other quantities are unchecked. No measured shift was compared for Ga.", "limits": "There is no silicon channel, gate metal or fixed charge, and the layer was put at the interface by hand. The potentials have no explicit long-range electrostatics. PET-MAD's energies favour large dipoles more than r²SCAN's do, so it probably exaggerates differences between layers. The slab's free faces can set its gap. The melt's height is fixed by an assumed volume for each oxide, which the added thickness mostly repeats.", "note": "This is one small glass. Its step scatters from glass to glass by 0.6 to 1.2 V, depending on the layer, so only the mean of many is a prediction. A state's shares are as the DFT code divides it among the atoms, and another division would give other shares.", "zero_of_the_shifts": "The blank only adds HfO₂ to HfO₂, which should shift nothing, yet its vacuum step lies 0.26 ± 0.05 V from that of the stack with no layer, for an unknown cause. So the zero of these shifts is unsure by about that much, and those from the blank were mostly more negative than the measured ones.", "threshold_shift_of_all_cells_V": {"mean": 0.137, "standard_error": 0.067, "cells": 128, "mean_from_the_stack_with_no_layer": 0.402}, "r2SCAN": {"vacuum_step_hafnia_less_silica_eV": -0.811, "slab_gap_eV": 3.822, "highest_filled_state_shares": {"O": 0.96, "Si": 0.0, "Hf": 0.04, "Ga": 0.0}, "lowest_empty_state_shares": {"O": 0.54, "Si": 0.01, "Hf": 0.17, "Ga": 0.28}, "threshold_shift_V": -1.029, "largest_force_left_eV_per_angstrom": 0.086, "dopants": {"Ga": {"effective_coordination_number": 3.8, "oxygen_bond_angstrom": 1.857, "share_of_its_oxygens_on_Si": 0.16, "share_of_its_oxygens_on_Hf": 0.8}}, "Si_O_Si_bridges": 45, "oxygens_on_one_Si": 6, "O_O_bonds": 0}, "structure_from_the_learned_potentials": {"cell_angstrom": [10.5, 10.5, 29.0], "elements": "O Si O Si O O Si Si O Si O Si O O O O Si O O O O Si Si O O O Si O O O O O Si O O O O Si O O O O Si O O Si Si Si O O O Si O O Si O O O O O O Si Si O O O O O Si Si Si Si O Hf O O Hf O O O Hf Hf O O O Hf O Hf O Hf O O Hf O O O O Hf O O O O O Hf Hf O O Hf Hf O O Hf Hf O Hf O O Hf O O O O O O O O Hf O Hf O Hf O O O O O O Hf O O O Hf Hf Hf O Ga O Ga Ga Ga O Ga O O O Ga O Ga O Ga O O O O", "tags": "00111000011111000101011110011001010101110110101111110011011000000000001111222222211212111121222212111111212122222222212111122221112212121111211111111111111111111111", "positions_angstrom": [[10.264, 2.8, 5.564], [2.263, 7.018, 7.108], [6.214, 2.542, 17.025], [7.289, 1.171, 11.992], [3.583, 6.347, 11.128], [3.798, 2.827, 8.353], [10.419, 5.594, 7.604], [8.931, 3.667, 6.072], [3.517, 6.931, 6.105], [7.341, 8.88, 13.35], [4.902, 1.528, 10.159], [3.63, 2.431, 9.884], [7.2, 5.01, 12.406], [2.348, 1.517, 10.228], [2.628, 7.058, 8.689], [5.298, 7.05, 7.929], [6.586, 6.3, 8.521], [4.696, 0.734, 15.283], [7.691, 7.498, 8.586], [8.777, 6.413, 10.698], [1.378, 5.684, 6.925], [9.816, 2.812, 11.733], [1.646, 1.102, 11.624], [9.378, 2.595, 10.163], [0.519, 0.034, 11.186], [4.754, 1.205, 6.412], [3.985, 2.627, 6.749], [7.151, 0.485, 10.513], [9.989, 4.39, 12.146], [5.816, 10.239, 8.382], [1.142, 0.468, 6.194], [6.836, 10.412, 12.924], [9.658, 3.0, 8.634], [4.803, 9.512, 10.821], [2.437, 2.69, 6.2], [9.386, 7.857, 16.255], [10.167, 6.987, 8.38], [7.306, 6.288, 11.416], [3.449, 3.772, 10.75], [0.791, 2.321, 12.208], [7.506, 3.908, 5.286], [1.902, 8.468, 10.667], [5.649, 0.116, 9.968], [3.308, 9.922, 7.504], [0.981, 4.542, 16.855], [5.055, 7.336, 6.342], [0.641, 9.414, 10.063], [9.057, 7.422, 9.461], [6.35, 5.934, 10.105], [6.289, 2.454, 12.108], [9.665, 8.777, 10.055], [3.5, 4.894, 11.899], [1.452, 8.335, 6.6], [1.031, 9.946, 8.6], [2.339, 6.92, 10.251], [2.103, 4.906, 12.844], [5.306, 8.948, 6.118], [1.131, 5.905, 10.626], [7.089, 7.713, 12.193], [5.923, 6.235, 5.476], [10.247, 4.506, 8.786], [1.723, 9.815, 7.179], [6.281, 4.722, 6.047], [6.855, 5.044, 7.537], [4.933, 3.802, 6.119], [8.547, 2.899, 7.455], [9.44, 5.187, 6.382], [0.447, 2.175, 8.049], [0.943, 2.064, 6.479], [4.836, 10.209, 7.076], [0.644, 5.545, 12.153], [6.208, 3.834, 12.973], [3.948, 5.762, 15.139], [4.323, 6.645, 16.795], [0.655, 6.361, 23.65], [0.65, 8.802, 23.712], [9.405, 2.414, 23.289], [2.401, 6.41, 21.692], [4.151, 6.36, 23.649], [2.402, 1.162, 21.708], [2.401, 7.656, 23.281], [5.861, 5.559, 19.529], [8.677, 7.969, 19.214], [9.401, 9.135, 21.899], [0.8, 5.059, 19.947], [5.904, 2.414, 23.289], [6.148, 6.064, 17.624], [7.035, 1.771, 18.851], [0.308, 6.902, 12.906], [2.45, 0.816, 19.299], [5.899, 6.414, 21.691], [1.008, 2.304, 18.628], [0.654, 4.997, 22.174], [2.402, 3.88, 21.892], [7.653, 8.803, 23.714], [0.652, 3.559, 23.708], [7.409, 10.477, 20.004], [9.402, 7.658, 23.282], [7.777, 5.349, 20.069], [9.166, 5.8, 17.667], [9.813, 10.146, 17.634], [4.739, 7.566, 19.423], [4.014, 10.137, 20.023], [9.609, 6.201, 19.629], [4.152, 10.249, 22.19], [1.333, 6.445, 15.265], [9.405, 6.41, 21.695], [2.324, 0.675, 15.417], [7.653, 10.25, 22.192], [5.904, 3.885, 21.895], [7.654, 1.117, 23.667], [2.403, 2.412, 23.29], [0.652, 10.249, 22.19], [9.406, 3.88, 21.89], [7.656, 4.997, 22.171], [0.656, 1.115, 23.666], [4.15, 8.801, 23.71], [2.425, 4.533, 15.31], [4.154, 1.115, 23.665], [3.842, 5.218, 20.002], [8.727, 2.25, 18.195], [0.228, 1.152, 15.783], [0.792, 10.313, 20.024], [5.903, 9.139, 21.902], [7.656, 3.559, 23.704], [5.903, 1.166, 21.708], [5.902, 7.657, 23.281], [2.485, 2.587, 15.001], [9.569, 9.858, 15.512], [3.129, 8.178, 13.317], [4.152, 4.996, 22.173], [2.401, 9.135, 21.899], [2.52, 0.408, 17.352], [9.403, 1.161, 21.709], [0.741, 7.641, 19.412], [7.65, 6.362, 23.645], [4.172, 8.528, 16.431], [2.776, 7.088, 19.76], [3.43, 2.578, 19.121], [3.543, 4.206, 17.119], [4.152, 3.558, 23.706], [5.757, 9.682, 16.065], [1.989, 4.057, 18.582], [5.846, 9.387, 19.36], [8.723, 1.837, 12.446], [6.333, 1.826, 15.347], [7.565, 0.391, 15.668], [10.229, 1.511, 17.548], [4.73, 3.065, 17.882], [7.996, 7.363, 17.457], [5.974, 3.531, 19.25], [1.478, 7.856, 14.002], [2.693, 0.45, 12.676], [6.697, 8.627, 17.604], [6.427, 8.481, 14.628], [3.521, 9.363, 12.078], [2.652, 6.411, 17.951], [0.021, 6.272, 16.484], [6.541, 3.388, 14.47], [10.144, 9.174, 19.138], [5.69, 0.366, 18.064], [1.037, 9.453, 14.879], [8.877, 9.11, 13.785], [4.72, 4.504, 12.85]]}, "structure_after_r2SCAN": {"cell_angstrom": [10.5, 10.5, 29.0], "elements": "O Si O Si O O Si Si O Si O Si O O O O Si O O O O Si Si O O O Si O O O O O Si O O O O Si O O O O Si O O Si Si Si O O O Si O O Si O O O O O O Si Si O O O O O Si Si Si Si O Hf O O Hf O O O Hf Hf O O O Hf O Hf O Hf O O Hf O O O O Hf O O O O O Hf Hf O O Hf Hf O O Hf Hf O Hf O O Hf O O O O O O O O Hf O Hf O Hf O O O O O O Hf O O O Hf Hf Hf O Ga O Ga Ga Ga O Ga O O O Ga O Ga O Ga O O O O", "tags": "00111000011111000101011110011001010101110110101111110011011000000000001111222222211212111121222212111111212122222222212111122221112212121111211111111111111111111111", "positions_angstrom": [[10.264, 2.8, 5.564], [2.263, 7.018, 7.108], [6.252, 2.523, 16.939], [7.314, 1.237, 11.935], [3.584, 6.354, 11.111], [3.798, 2.827, 8.353], [10.419, 5.594, 7.604], [8.931, 3.667, 6.072], [3.517, 6.931, 6.105], [7.34, 8.965, 13.285], [4.897, 1.522, 10.174], [3.63, 2.426, 9.879], [7.189, 5.128, 12.446], [2.348, 1.511, 10.212], [2.628, 7.058, 8.689], [5.298, 7.05, 7.929], [6.586, 6.3, 8.521], [4.72, 0.74, 15.209], [7.691, 7.498, 8.586], [8.782, 6.426, 10.691], [1.378, 5.684, 6.925], [9.842, 2.818, 11.726], [1.66, 1.096, 11.613], [9.388, 2.591, 10.162], [0.527, 0.033, 11.189], [4.754, 1.205, 6.412], [3.985, 2.627, 6.749], [7.172, 0.511, 10.476], [10.002, 4.395, 12.13], [5.816, 10.239, 8.382], [1.142, 0.468, 6.194], [6.819, 10.511, 12.889], [9.658, 3.0, 8.634], [4.826, 9.509, 10.808], [2.437, 2.69, 6.2], [9.423, 7.858, 16.167], [10.167, 6.987, 8.38], [7.305, 6.357, 11.404], [3.444, 3.778, 10.719], [0.816, 2.324, 12.192], [7.506, 3.908, 5.286], [1.889, 8.464, 10.659], [5.662, 0.122, 9.963], [3.308, 9.922, 7.504], [1.023, 4.532, 16.785], [5.055, 7.336, 6.342], [0.639, 9.413, 10.062], [9.058, 7.434, 9.454], [6.352, 5.945, 10.106], [6.381, 2.576, 11.959], [9.657, 8.796, 10.038], [3.502, 4.898, 11.867], [1.452, 8.335, 6.6], [1.031, 9.946, 8.6], [2.334, 6.926, 10.245], [2.11, 4.908, 12.808], [5.306, 8.948, 6.118], [1.134, 5.896, 10.594], [7.098, 7.817, 12.105], [5.923, 6.235, 5.476], [10.247, 4.506, 8.786], [1.723, 9.815, 7.179], [6.281, 4.722, 6.047], [6.855, 5.044, 7.537], [4.933, 3.802, 6.119], [8.547, 2.899, 7.455], [9.44, 5.187, 6.382], [0.447, 2.175, 8.049], [0.943, 2.064, 6.479], [4.836, 10.209, 7.076], [0.654, 5.552, 12.125], [6.235, 3.887, 12.917], [3.977, 5.801, 15.098], [4.38, 6.651, 16.765], [0.738, 6.369, 23.578], [0.733, 8.811, 23.639], [9.488, 2.423, 23.217], [2.484, 6.418, 21.619], [4.234, 6.368, 23.576], [2.485, 1.171, 21.635], [2.484, 7.664, 23.208], [5.942, 5.531, 19.463], [8.741, 7.966, 19.138], [9.485, 9.143, 21.826], [0.886, 5.081, 19.866], [5.987, 2.423, 23.217], [6.213, 6.033, 17.569], [7.078, 1.752, 18.757], [0.324, 6.925, 12.847], [2.518, 0.812, 19.222], [5.982, 6.422, 21.618], [1.05, 2.31, 18.582], [0.737, 5.006, 22.101], [2.485, 3.889, 21.82], [7.736, 8.811, 23.641], [0.736, 3.568, 23.636], [7.462, 10.473, 19.912], [9.485, 7.667, 23.21], [7.852, 5.346, 20.005], [9.211, 5.803, 17.603], [9.872, 10.144, 17.58], [4.791, 7.552, 19.329], [4.074, 10.132, 19.951], [9.68, 6.205, 19.565], [4.235, 10.258, 22.117], [1.344, 6.432, 15.187], [9.488, 6.419, 21.622], [2.328, 0.693, 15.341], [7.737, 10.259, 22.12], [5.987, 3.894, 21.822], [7.737, 1.126, 23.594], [2.486, 2.421, 23.217], [0.735, 10.258, 22.118], [9.489, 3.889, 21.818], [7.739, 5.005, 22.099], [0.739, 1.124, 23.594], [4.234, 8.809, 23.638], [2.471, 4.551, 15.248], [4.237, 1.123, 23.593], [3.911, 5.215, 19.925], [8.771, 2.232, 18.13], [0.249, 1.164, 15.728], [0.865, 10.32, 19.95], [5.987, 9.147, 21.83], [7.739, 3.568, 23.632], [5.986, 1.175, 21.635], [5.985, 7.665, 23.208], [2.489, 2.604, 14.928], [9.59, 9.878, 15.456], [3.148, 8.173, 13.292], [4.235, 5.005, 22.1], [2.484, 9.144, 21.826], [2.547, 0.411, 17.274], [9.486, 1.17, 21.636], [0.8, 7.648, 19.394], [7.734, 6.371, 23.572], [4.199, 8.529, 16.398], [2.835, 7.077, 19.685], [3.482, 2.576, 19.04], [3.599, 4.2, 17.043], [4.235, 3.566, 23.633], [5.759, 9.688, 16.01], [2.042, 4.056, 18.505], [5.899, 9.374, 19.286], [8.756, 1.842, 12.44], [6.367, 1.806, 15.264], [7.593, 0.38, 15.64], [10.286, 1.506, 17.508], [4.778, 3.054, 17.806], [8.059, 7.37, 17.391], [6.026, 3.511, 19.175], [1.487, 7.862, 13.958], [2.718, 0.458, 12.661], [6.742, 8.61, 17.521], [6.412, 8.528, 14.533], [3.582, 9.377, 12.098], [2.686, 6.403, 17.875], [0.034, 6.245, 16.399], [6.572, 3.362, 14.384], [10.21, 9.174, 19.084], [5.71, 0.342, 17.991], [1.052, 9.47, 14.798], [8.877, 9.182, 13.71], [4.723, 4.495, 12.809]]}, "run_times": ["melt and quench of 2 cells with the learned potential PET-MAD, 64 runs (164 atoms): 2,658 to 6,344 s each on 4 vCPUs (AMD EPYC, Intel Xeon).", "r²SCAN relaxation, 128 runs (164 atoms): 89 to 1,094 s each on 16 vCPUs (AMD EPYC, Intel Xeon).", "HSE06 single point, 4 runs (164 atoms): 358 to 728 s each on 16 vCPUs (AMD EPYC, Intel Xeon)."]}